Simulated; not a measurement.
{"formula": "Lu3Ir2Hg", "space_group": "P4/mmm", "property": "relaxed structure and formation energy", "method": {"name": "r²SCAN", "program": "our DFT code", "known_error": "On alloys and other crystals with few anions or none in our tests, it missed measured formation enthalpies by 0.05 eV per atom and volumes by 1.5% on average. Its competing phases and elements may have used any of our builds. Put on one zero, their energies agreed within 0.13 meV per atom in nine of ten, but about one magnetic run in fifty ended in another state."}, "notes": ["A learned potential took the relaxation's first steps, and DFT finished it. No distortion of lower symmetry was looked for, except any that an order of spins or orbitals brings, so the crystal may be unstable against one.", "The values with spin–orbit coupling rest on a further run, with no atom moved and the spins started along c. All the others leave it out. In our tests on six compounds, our DFT code and VASP differed by 0.01 eV per atom on average in the coupling's effect on the formation energy.", "The hull is built from a list of measured and predicted phases of these elements, in the same method. Most of those were relaxed by a learned potential and then loosely by DFT, which in a few left the potential's cell as it was.", "In our tests the cohesive energies of 22 transition metals missed by 0.4 eV per atom on average, and a compound carries its elements' errors in proportion.", "The states at the Fermi level are averaged over about 0.1 eV.", "A label such as Lu1 counts that element's sites, in the structure's order.", "Our list of phases has no other structure of this formula, so none was compared."], "caution": "Some of these results are doubtful; see the notes after them.", "structure": {"cell": {"a": 3.346, "c": 10.852}, "sites": [["Lu", "1a", 0, 0, 0], ["Lu", "2g", 0, 0, 0.3083], ["Ir", "2h", 0.5, 0.5, 0.1585], ["Hg", "1d", 0.5, 0.5, 0.5]], "relaxed_in": "r²SCAN", "before_relaxation": {"source": "a calculated one from the Alexandria database", "space_group": "P4/mmm", "cell": {"a": 3.393, "c": 10.775}, "sites": [["Lu", "1a", 0, 0, 0], ["Lu", "2g", 0, 0, 0.3067], ["Ir", "2h", 0.5, 0.5, 0.1583], ["Hg", "1d", 0.5, 0.5, 0.5]]}}, "values": {"formation_energy_eV_per_atom": -0.871, "energy_above_hull_meV_per_atom": 0, "cohesive_energy_eV_per_atom": 5.49, "band_gap_eV": 0.0, "states_at_fermi_level_per_eV_per_atom": 0.42, "unenhanced_sommerfeld_coefficient_mJ_per_K2_per_mol_of_atoms": 1.0, "density_g_per_cm3": 15.17, "volume_Å3_per_atom": 20.25, "magnetic_order": "antiferromagnetic", "kind_of_order_is_decided_in_this_method": false, "net_moment_μB_per_formula_unit": 0.0, "formation_energy_with_spin_orbit_eV_per_atom": -0.884, "band_gap_with_spin_orbit_eV": 0.0, "states_at_fermi_level_with_spin_orbit_per_eV_per_atom": 0.44, "dimensions_of_bonding": 3, "is_polar": false, "nearest_neighbours_Å": {"Lu–Ir": 2.87, "Lu–Hg": 3.15}, "neighbours": {"Lu1": "8 Ir at 2.92 Å and 6 Lu at 3.35 Å", "Lu2": "4 Ir at 2.87 Å, 4 Hg at 3.15 Å and 5 Lu at 3.35 Å", "Ir": "8 Lu (4 at 2.87 and 4 at 2.92 Å) and 5 Ir (4 at 3.35 and 1 at 3.44 Å)", "Hg": "8 Lu at 3.15 Å and 4 Hg at 3.35 Å"}, "shortest_distances_of_other_pairs_Å": {"Ir–Hg": 3.71}, "lowest_mixture_of_other_formulas": [{"formula": "Lu2IrHg", "space_group": "P4/mmm", "share_of_atoms": 0.667, "formation_energy_eV_per_atom": -0.791, "structure_is_from": "Alexandria"}, {"formula": "LuIr", "space_group": "Pm-3m", "share_of_atoms": 0.333, "formation_energy_eV_per_atom": -1.013, "structure_is_from": "the Materials Project"}], "energy_above_that_mixture_meV_per_atom": -6}, "notes_on_the_results": {"notes": ["The formation energy is relative to hcp Lu (ferromagnetic in r²SCAN, unlike the real metal; the moments lower that metal by about 25 meV per Lu atom), fcc Ir and solid Hg.", "The relaxed crystal is itself among the listed phases, one from Alexandria.", "The magnetic order is undecided, since the lowest states are too close to rank with confidence. Only some starts reach its moments, and DFT often gives such a metal moments that the real one lacks, so this one's may not be real."]}, "run_times": {"relaxation_and_ground_state": ["The learned potential PET-MAD, first guess at the structure, which DFT may not use (6 atoms): 15 s on 4 vCPUs (AMD EPYC).", "Our DFT code, r²SCAN single point, 18 runs: from 8 s (6 atoms, 256 k-points, light settings) to 35 s (6 atoms, 726 k-points, spin-polarised) on 4 vCPUs, summing to 4.9 min.", "Our DFT code, r²SCAN single point (12 atoms, 484 k-points, spin-polarised): 8 s on 16 vCPUs (AMD EPYC).", "Our DFT code, r²SCAN relaxation, 5 runs (6 atoms): from 6 s (324 k-points, spin-polarised, 6 steps) to 30 s (726 k-points, spin-polarised, 4 steps) on 16 vCPUs, summing to 87 s.", "Our DFT code, r²SCAN single point with band energies (12 atoms, 484 k-points, bands at 102 k-points, spin-polarised): 41 s on 16 vCPUs (Intel Xeon).", "Our DFT code, r²SCAN single point with density of states (12 atoms, 98 k-points, 784-point k-mesh for the density of states, spin-polarised): 36 s on 16 vCPUs (Intel Xeon).", "Our DFT code, r²SCAN+SOC single point with density of states (12 atoms, 98 k-points, 784-point k-mesh for the density of states): 81 s on 16 vCPUs (Intel Xeon).", "Together these used 88 vCPU-minutes."]}}